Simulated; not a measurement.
{"material": "amorphous SiO₂/largely crystalline HfO₂ with an oxide layer of 50% Hg and 50% Sc", "family": "dipole layers between amorphous silica and largely crystalline hafnia", "design": {"dopant": "Sc", "codopant": "Hg", "share": 50}, "added_cations_1e14_per_cm2": {"Hg": 3.63, "Sc": 3.63}, "method": "Learned potentials made this structure. NEP89 quenched the two films, and PET-MAD relaxed them, and then, with every mass set to 25 u, melted the middle of the stack at 5000 K, held it at 3200 K for 4.5 ps, cooled it to 1400 K in 9 ps and then to 100 K, and relaxed it. r²SCAN at 500 eV (PAW, Γ point, dipole correction) then relaxed it for up to 12 steps, towards 0.12 eV/Å. Atoms tagged 0 stayed where the potentials put them, and those tagged 2 moved as one body. The undoped stacks' and crystalline oxides' values were calculated beforehand in the DFT code, with the same PAW files. A threshold shift is the vacuum step of a blank, which is the same stack with a layer of HfO₂, less this stack's.", "check_against_measurements": "This method missed its check: for six elements, differences between mean shifts were 0.32 V off, where 0.25 was allowed and predicting no change gives 0.44. That supports a large change's direction, and not its size. The other quantities are unchecked. No measured shift was compared for Hg. Measured with Sc alone, in other stacks: −0.05 V for a whole film of its oxide, with fixed charge taken out (Adachi et al., ECS Transactions 11(4), 157, 2007).", "limits": "There is no silicon channel, gate metal or fixed charge, and the layer was put at the interface by hand. The potentials have no explicit long-range electrostatics. PET-MAD's energies favour large dipoles more than r²SCAN's do, so it probably exaggerates differences between layers. The slab's free faces can set its gap. The melt's height is fixed by an assumed volume for each oxide, which the added thickness mostly repeats.", "note": "This is one small glass. Its step scatters from glass to glass by 0.6 to 1.2 V, depending on the layer, so only the mean of many is a prediction. A state's shares are as the DFT code divides it among the atoms, and another division would give other shares.", "zero_of_the_shifts": "The blank only adds HfO₂ to HfO₂, which should shift nothing, yet its vacuum step lies 0.26 ± 0.05 V from that of the stack with no layer, for an unknown cause. So the zero of these shifts is unsure by about that much, and those from the blank were mostly more negative than the measured ones.", "r2SCAN": {"vacuum_step_hafnia_less_silica_eV": -0.104, "slab_gap_eV": 2.305, "highest_filled_state_shares": {"Si": 0.0, "O": 0.93, "Hf": 0.04, "Sc": 0.0, "Hg": 0.02}, "lowest_empty_state_shares": {"Si": 0.02, "O": 0.46, "Hf": 0.01, "Sc": 0.06, "Hg": 0.44}, "threshold_shift_V": -1.497, "largest_force_left_eV_per_angstrom": 0.072, "dopants": {"Hg": {"effective_coordination_number": 2.11, "oxygen_bond_angstrom": 2.052, "share_of_its_oxygens_on_Si": 0.62, "share_of_its_oxygens_on_Hf": 0.25}, "Sc": {"effective_coordination_number": 4.48, "oxygen_bond_angstrom": 2.055, "share_of_its_oxygens_on_Si": 0.41, "share_of_its_oxygens_on_Hf": 0.59}}, "Si_O_Si_bridges": 42, "oxygens_on_one_Si": 12, "O_O_bonds": 0}, "structure_from_the_learned_potentials": {"cell_angstrom": [10.5, 10.5, 29.0], "elements": "Si Si Si Si O Si O O O O O O O O Si O Si O O O O Si Si O Si O Si Si O Si O Si O O Si O O Si Si O Si O O O Si O Si O O O O O O O O Si O O O Si O O O O O O Si O O O Si O O O O Hf Hf Hf O O Hf O Hf O Hf O O Hf O O Hf Hf O O Hf Hf O O Hf Hf O O O O Hf O O Hf O Hf O O Hf O O O O O O O Hf O O O O Hf Hf O O O O O Hf Hf O O O O O O O O Hf Hf O O O O Sc O O Sc Hg Hg Hg O O Hg Sc O O Sc", "tags": "101101010100101010011001100100000010100100011100110111110010110101011110122222222111122111122121111111221112212121212212111211212211122212122222111111111111111111", "positions_angstrom": [[4.102, 0.385, 11.563], [0.029, 0.477, 6.312], [6.304, 2.382, 11.755], [2.183, 2.124, 10.083], [0.359, 4.674, 5.673], [10.086, 3.556, 10.887], [9.82, 3.483, 7.695], [7.569, 1.381, 11.661], [0.684, 6.24, 7.883], [7.507, 9.264, 12.344], [0.181, 1.954, 5.661], [3.672, 9.9, 7.964], [0.174, 7.325, 10.161], [10.15, 7.222, 5.684], [4.664, 3.79, 9.601], [7.643, 7.976, 5.762], [10.367, 6.024, 9.253], [6.54, 6.491, 7.56], [8.519, 3.264, 5.392], [4.74, 10.296, 10.21], [1.38, 8.608, 12.032], [5.299, 6.483, 8.572], [2.772, 0.63, 7.363], [6.595, 3.544, 12.817], [8.351, 10.458, 11.606], [7.267, 3.893, 7.615], [9.726, 9.904, 8.833], [3.954, 7.35, 15.147], [4.418, 3.445, 8.064], [9.18, 8.419, 6.189], [9.658, 9.838, 5.513], [4.358, 3.107, 6.493], [4.987, 6.878, 5.481], [2.139, 1.494, 8.591], [1.84, 3.32, 14.799], [1.559, 10.446, 6.521], [3.826, 9.612, 12.486], [0.732, 6.16, 6.253], [6.57, 6.749, 5.972], [5.24, 7.981, 9.179], [3.713, 6.039, 6.144], [9.44, 8.628, 7.808], [3.912, 6.239, 7.748], [5.824, 2.905, 10.288], [4.098, 9.106, 9.3], [2.83, 7.984, 14.136], [8.556, 4.02, 8.569], [9.779, 0.637, 7.757], [5.041, 1.469, 12.269], [2.151, 3.025, 13.254], [2.232, 6.563, 5.751], [0.666, 2.319, 10.681], [5.222, 5.329, 9.728], [1.682, 10.443, 13.826], [8.718, 3.286, 10.01], [1.268, 8.494, 10.419], [7.074, 5.351, 5.322], [8.817, 5.601, 8.892], [9.815, 3.597, 12.456], [9.993, 3.36, 6.084], [0.372, 4.81, 10.216], [2.629, 1.008, 11.206], [3.708, 4.437, 5.796], [0.653, 9.758, 9.602], [3.584, 1.677, 6.404], [3.137, 6.148, 15.793], [7.146, 3.866, 5.99], [3.197, 3.391, 10.238], [2.789, 8.34, 9.894], [8.636, 10.11, 10.021], [2.421, 9.187, 13.194], [5.812, 2.971, 5.76], [9.273, 6.633, 14.306], [0.684, 6.44, 23.626], [7.688, 6.44, 23.619], [4.187, 10.321, 22.148], [5.936, 2.486, 23.249], [7.687, 10.323, 22.15], [5.936, 3.956, 21.856], [9.439, 6.485, 21.663], [9.436, 2.485, 23.255], [1.826, 2.511, 18.415], [2.593, 6.382, 19.554], [5.153, 3.827, 17.037], [4.909, 1.925, 15.966], [5.938, 6.484, 21.663], [9.437, 3.956, 21.864], [6.091, 6.272, 19.404], [4.37, 8.399, 16.291], [4.407, 7.569, 19.128], [0.583, 9.234, 17.744], [7.687, 5.071, 22.145], [7.683, 3.633, 23.676], [2.305, 5.12, 18.024], [0.687, 5.073, 22.151], [9.393, 6.402, 19.492], [2.362, 10.163, 17.947], [4.356, 1.348, 17.764], [2.484, 1.054, 19.526], [3.585, 3.55, 18.273], [9.519, 0.098, 17.827], [9.072, 2.926, 18.332], [2.433, 1.236, 21.666], [2.436, 9.209, 21.865], [5.745, 1.218, 19.519], [0.659, 0.253, 20.007], [4.034, 2.454, 19.924], [0.685, 10.323, 22.151], [5.938, 1.233, 21.665], [4.215, 9.249, 18.034], [2.433, 6.487, 21.668], [7.943, 8.426, 16.558], [4.187, 5.072, 22.147], [0.555, 8.143, 16.101], [4.188, 6.438, 23.621], [9.864, 5.988, 17.518], [9.436, 9.208, 21.86], [4.187, 3.631, 23.674], [4.92, 0.265, 14.975], [5.937, 9.205, 21.859], [7.228, 3.642, 17.321], [7.725, 0.252, 19.971], [7.773, 5.243, 20.064], [0.686, 1.191, 23.626], [0.683, 5.636, 20.067], [7.937, 9.285, 18.303], [2.436, 2.485, 23.251], [7.423, 7.731, 19.473], [7.685, 8.882, 23.676], [0.683, 8.883, 23.677], [9.812, 8.316, 19.014], [5.315, 6.947, 14.326], [1.314, 6.303, 16.595], [2.435, 7.736, 23.253], [4.187, 8.88, 23.675], [0.687, 3.633, 23.679], [3.046, 2.984, 15.803], [7.687, 1.19, 23.625], [1.844, 7.627, 18.22], [4.186, 1.189, 23.62], [2.437, 3.958, 21.862], [9.436, 1.236, 21.669], [5.937, 7.734, 23.249], [9.436, 7.734, 23.249], [6.653, 2.829, 19.054], [8.316, 4.497, 15.621], [6.897, 5.747, 17.612], [6.863, 2.11, 16.128], [8.318, 6.535, 16.281], [4.234, 5.122, 19.858], [0.975, 4.721, 15.155], [9.414, 1.314, 19.553], [9.684, 8.556, 13.598], [10.215, 2.459, 16.759], [6.264, 9.856, 13.867], [9.732, 0.054, 12.506], [0.513, 2.264, 14.9], [5.798, 5.205, 13.543], [9.617, 4.669, 14.191], [6.053, 10.037, 18.175], [4.129, 10.31, 20.012], [0.855, 1.486, 12.959]]}, "structure_after_r2SCAN": {"cell_angstrom": [10.5, 10.5, 29.0], "elements": "Si Si Si Si O Si O O O O O O O O Si O Si O O O O Si Si O Si O Si Si O Si O Si O O Si O O Si Si O Si O O O Si O Si O O O O O O O O Si O O O Si O O O O O O Si O O O Si O O O O Hf Hf Hf O O Hf O Hf O Hf O O Hf O O Hf Hf O O Hf Hf O O Hf Hf O O O O Hf O O Hf O Hf O O Hf O O O O O O O Hf O O O O Hf Hf O O O O O Hf Hf O O O O O O O O Hf Hf O O O O Sc O O Sc Hg Hg Hg O O Hg Sc O O Sc", "tags": "101101010100101010011001100100000010100100011100110111110010110101011110122222222111122111122121111111221112212121212212111211212211122212122222111111111111111111", "positions_angstrom": [[4.087, 0.363, 11.573], [0.029, 0.477, 6.312], [6.303, 2.316, 11.728], [2.177, 2.113, 10.087], [0.359, 4.674, 5.673], [10.066, 3.504, 10.857], [9.82, 3.483, 7.695], [7.534, 1.289, 11.6], [0.684, 6.24, 7.883], [7.391, 9.172, 12.289], [0.181, 1.954, 5.661], [3.672, 9.9, 7.964], [0.178, 7.311, 10.149], [10.15, 7.222, 5.684], [4.649, 3.781, 9.606], [7.643, 7.976, 5.762], [10.369, 6.009, 9.258], [6.54, 6.491, 7.56], [8.519, 3.264, 5.392], [4.74, 10.287, 10.216], [1.356, 8.612, 11.999], [5.299, 6.483, 8.572], [2.772, 0.63, 7.363], [6.678, 3.498, 12.737], [8.282, 10.346, 11.603], [7.267, 3.893, 7.615], [9.726, 9.904, 8.833], [3.808, 7.16, 15.088], [4.418, 3.445, 8.064], [9.18, 8.419, 6.189], [9.658, 9.838, 5.513], [4.358, 3.107, 6.493], [4.987, 6.878, 5.481], [2.139, 1.494, 8.591], [1.678, 3.215, 14.721], [1.559, 10.446, 6.521], [3.796, 9.575, 12.461], [0.732, 6.16, 6.253], [6.57, 6.749, 5.972], [5.243, 7.982, 9.17], [3.713, 6.039, 6.144], [9.44, 8.628, 7.808], [3.912, 6.239, 7.748], [5.787, 2.859, 10.275], [4.098, 9.104, 9.304], [2.776, 7.892, 14.054], [8.556, 4.02, 8.569], [9.779, 0.637, 7.757], [5.024, 1.449, 12.286], [1.999, 2.95, 13.172], [2.232, 6.563, 5.751], [0.64, 2.276, 10.623], [5.223, 5.317, 9.716], [1.664, 10.396, 13.819], [8.693, 3.254, 9.983], [1.267, 8.486, 10.403], [7.074, 5.351, 5.322], [8.817, 5.601, 8.892], [9.755, 3.486, 12.408], [9.993, 3.36, 6.084], [0.348, 4.777, 10.209], [2.627, 0.987, 11.184], [3.708, 4.437, 5.796], [0.659, 9.749, 9.577], [3.584, 1.677, 6.404], [2.916, 5.958, 15.62], [7.146, 3.866, 5.99], [3.172, 3.398, 10.228], [2.787, 8.326, 9.871], [8.63, 10.042, 10.015], [2.395, 9.144, 13.177], [5.812, 2.971, 5.76], [9.085, 6.501, 14.25], [0.52, 6.192, 23.535], [7.523, 6.192, 23.528], [4.023, 10.073, 22.058], [5.772, 2.237, 23.158], [7.522, 10.075, 22.059], [5.772, 3.708, 21.766], [9.275, 6.236, 21.573], [9.272, 2.237, 23.165], [1.664, 2.334, 18.379], [2.425, 6.174, 19.476], [4.968, 3.638, 16.989], [4.693, 1.743, 15.907], [5.774, 6.236, 21.572], [9.273, 3.708, 21.774], [5.924, 6.063, 19.339], [4.213, 8.152, 16.274], [4.231, 7.345, 19.065], [0.421, 9.066, 17.718], [7.523, 4.823, 22.055], [7.518, 3.385, 23.586], [2.167, 4.949, 17.924], [0.523, 4.825, 22.061], [9.231, 6.183, 19.41], [2.216, 9.963, 17.866], [4.172, 1.163, 17.706], [2.324, 0.848, 19.443], [3.436, 3.366, 18.258], [9.347, -0.092, 17.734], [8.894, 2.718, 18.212], [2.269, 0.988, 21.576], [2.271, 8.961, 21.774], [5.59, 1.003, 19.446], [0.492, 0.003, 19.886], [3.884, 2.228, 19.883], [0.52, 10.075, 22.061], [5.774, 0.985, 21.575], [4.057, 9.044, 17.994], [2.269, 6.239, 21.577], [7.781, 8.26, 16.45], [4.022, 4.824, 22.057], [0.406, 8.004, 16.032], [4.024, 6.19, 23.531], [9.689, 5.806, 17.414], [9.271, 8.959, 21.769], [4.023, 3.382, 23.584], [4.783, 0.041, 14.966], [5.773, 8.957, 21.768], [7.044, 3.452, 17.22], [7.575, 0.03, 19.876], [7.612, 5.02, 19.964], [0.522, 0.942, 23.536], [0.513, 5.4, 19.969], [7.771, 9.087, 18.218], [2.272, 2.237, 23.161], [7.236, 7.522, 19.372], [7.521, 8.634, 23.586], [0.519, 8.635, 23.586], [9.616, 8.102, 18.923], [5.203, 6.765, 14.32], [1.138, 6.141, 16.544], [2.271, 7.487, 23.162], [4.023, 8.632, 23.585], [0.522, 3.385, 23.588], [2.88, 2.832, 15.703], [7.522, 0.942, 23.535], [1.648, 7.437, 18.18], [4.021, 0.94, 23.53], [2.272, 3.71, 21.772], [9.272, 0.988, 21.579], [5.773, 7.486, 23.158], [9.271, 7.486, 23.159], [6.498, 2.594, 18.945], [8.104, 4.344, 15.514], [6.717, 5.547, 17.53], [6.646, 1.983, 15.961], [8.105, 6.358, 16.207], [4.063, 4.892, 19.781], [0.77, 4.574, 15.092], [9.25, 1.116, 19.47], [9.588, 8.462, 13.696], [10.058, 2.285, 16.662], [6.184, 9.72, 13.858], [9.641, -0.077, 12.533], [0.383, 2.119, 14.823], [5.769, 5.06, 13.545], [9.421, 4.548, 14.119], [5.885, 9.844, 18.082], [3.966, 10.083, 19.925], [0.748, 1.372, 12.924]]}, "run_times": ["melt and quench of 2 cells with the learned potential PET-MAD, 64 runs (162 atoms): 2,800 to 8,957 s each on 4 vCPUs (AMD EPYC, Intel Xeon).", "r²SCAN relaxation, 122 runs (162 atoms): 133 to 1,452 s each on 16 vCPUs (AMD EPYC, Intel Xeon).", "HSE06 single point, 2 runs (162 atoms): 422 to 810 s each on 16 vCPUs (AMD EPYC, Intel Xeon)."]}